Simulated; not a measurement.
{"formula": "Mg2TeS", "space_group": "P3m1", "property": "point defect", "of": {"defect": "F on S's site"}, "method": {"name": "HSE06 supercell at one k-point, with the atoms held where r²SCAN+rVV10 left them after a search in PBEsol, and corrected for its size", "program": "VASP 6.6.1, with our DFT code for the band gap and the permittivities, and pydefect 0.10.1 for the correction"}, "notes": ["Charges from +1 to −1 were calculated, in a supercell of 48 atoms whose images lie 11.0 Å apart. There, at one mean-value k-point, away from Γ, VASP relaxed eleven defect structures with PBEsol, and then, with r²SCAN+rVV10, the best at each charge that the defect held. A relaxation stops, often at its first step in the second functional, once it is predicted to gain under 4 meV more in the first or 8 meV in the second, and that gain is counted. One that runs out of steps may have up to 50 meV left. The size correction (after Kumagai and Oba) uses a static permittivity of 7.0 to 7.7 by axis.", "Only the nearest neighbours are listed, so longer bonds may be left out.", "The remaining notes are on the crystal's structure and ground state.", "The gap in r²SCAN+rVV10 is typically 20 to 30% too narrow, by our tests.", "With spin–orbit coupling a gap in r²SCAN+rVV10 is usually too narrow, so it needn't be nearer the real one than the gap without."], "caution": "The crystal's structure or ground state is in some doubt; see the notes after the results.", "values": {"host_band_gap_eV": 2.4, "stable_charges": [1, -1], "further_charges_may_be_stable": true, "transition_levels": [{"charges": "+1/-1", "above_valence_band_eV": 2.08, "below_conduction_band_eV": 0.31}]}, "structure": {"cell": {"a": 4.275, "c": 6.96}, "sites": [["Mg", "1a", 0, 0, 0], ["Mg", "1b", "1/3", "2/3", 0.4371], ["Te", "1a", 0, 0, 0.5984], ["S", "1b", "1/3", "2/3", 0.0867]], "relaxed_in": "r²SCAN+rVV10", "starting_structure": "a calculated one from the Open Quantum Materials Database"}, "ground_state": {"method": "r²SCAN+rVV10", "program": "our DFT code", "energy_above_hull_meV_per_atom": 91, "magnetic_order": "none"}, "notes_on_the_results": {"notes": ["VASP then ran HSE06 on three of the defect's structures and on the perfect cell, with the atoms held. Those are the states that were stable in r²SCAN or might become so, and the hybrid hasn't tested any other charge. The valence-band top is the perfect cell's highest level, moved by r²SCAN's step from its k-point to the true top, and the gap of 2.4 eV is HSE06's by our DFT code. These values leave out spin–orbit coupling, which narrows the ground state's gap by 0.27 eV.", "As the Fermi level rises through the gap, the defect's charge goes from +1 to −1. (+1/−1) lies 2.08 eV above the valence-band top and 0.31 eV below the conduction-band bottom. It takes more than one electron at once, but there the charge 0 lies 0.04 eV higher, so near that a negative U isn't shown.", "Counting from the valence-band top, the study from r²SCAN+rVV10's energies, in the same gap, has (+1/0) at 1.98 eV; (0/−1) at 2.05 eV.", "At a charge of +1, it has 2 Mg at 1.92 Å, where S had 4 Mg at 2.44 to 2.54 Å (of which 2 Mg are now 4.07 Å away), and lies 1.0 Å off the site, and 2 Mg atoms have moved 0.8 to 0.9 Å away from the defect's site. At a charge of −1, it has 3 Mg at 2.02 to 2.18 Å, where S had 4 Mg at 2.44 to 2.54 Å (of which 1 Mg is now 3.74 Å away), and lies 1.3 Å off the site, and one Mg atom has moved 0.7 Å towards the defect's site.", "The remaining notes are on the crystal's structure and ground state.", "Another structure of this formula, one from Alexandria in space group I-42d, lies 35 meV per atom below the crystal."], "on_the_method": {"known_error": "Twenty donors' levels were 0.13 eV from measured ones on average, but the eight deeper than 0.1 eV were 0.3 off and the worst 1.2."}}, "run_times": {"this_property": ["Our DFT code, r²SCAN single point, 2 runs (4 atoms): 9 s (108 k-points) and 10 s (450 k-points) on 4 vCPUs (AMD EPYC).", "Our DFT code, r²SCAN single point with band energies, 2 runs (4 atoms, 108 k-points): 6 s (bands at 3 k-points) and 11 s (bands at 69 k-points) on 4 vCPUs (AMD EPYC).", "Our DFT code, HSE06 single point (4 atoms, 108 k-points): 23 s on 16 vCPUs (Intel Xeon).", "Our DFT code, r²SCAN single point with band energies (4 atoms, 240 k-points, bands at 4 k-points): 4 s on 4 vCPUs (Intel Xeon).", "Our DFT code, r²SCAN DFPT Γ-point phonons, permittivity and Born charges with their ground state (4 atoms, 196 k-points, further k-points of its own for the field's response): 49 s on 4 vCPUs (Intel Xeon).", "pydefect, finite-size charge corrections, 12 runs: 2 to 3 s each on 4 vCPUs (AMD EPYC), summing to 28 s.", "Its runs, timed or not, include those on the perfect crystal, and the semilocal search for the defect's structures."]}}